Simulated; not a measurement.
{"formula": "Rb3LiPu2O6", "space_group": "C2/m", "property": "relaxed structure and formation energy", "method": {"name": "r²SCAN", "program": "dft", "known_error": "On compounds of Pa to Cm in our tests, with or without rVV10, it missed over 50 measured formation enthalpies by 0.07 to 0.08 eV per atom and 147 volumes by 2.2% on average."}, "notes": ["A learned potential took the relaxation's first steps, and DFT finished it. No distortion of lower symmetry was looked for, except any that an order of spins or orbitals brings, so the crystal may be unstable against one.", "The values with spin–orbit coupling rest on a further run, with no atom moved and the spins started along c. All the others leave it out. With Pa to Cm we haven't tested the coupling's effect on the formation energy against measurement, and it can differ much between functionals and between programs.", "The hull is built from a list of measured and predicted phases of these elements, in the same method. Most of those were relaxed by a learned potential and then loosely by DFT, which in a few left the potential's cell as it was.", "In our tests the cohesive energies of Th to Cm missed by up to 1 eV per atom.", "The density takes Pu's mass number as 244.", "A label such as Rb1 counts that element's sites, in the structure's order.", "The formation energy is relative to bcc Rb, bcc Li, distorted δ-Pu (not its usual form, antiferromagnetic in r²SCAN, unlike the real metal) and O₂ molecules.", "Our list of phases has no other structure of this formula, so none was compared.", "A partly filled 5f shell has several states in r²SCAN, and a calculation can end in one that is up to 0.1 eV per atom above the lowest, with another gap and another ranking of the magnetic orders.", "The moments on plutonium are the spins alone, without the orbital moment, which opposes the spin and is usually as large or larger. The real moments on plutonium, and their order, may be quite different, or they may vanish.", "Plutonium has no stable isotope, so this crystal is radioactive.", "r²SCAN can choose the wrong magnetic order, or give one to a crystal that really has none."], "caution": "Some of these results are doubtful; see the notes after them.", "values": {"formation_energy_eV_per_atom": -2.515, "energy_above_hull_meV_per_atom": 43, "cohesive_energy_eV_per_atom": 4.79, "band_gap_eV": 0.77, "gap_is_direct": false, "least_direct_gap_eV": 0.79, "density_g_per_cm3": 6.86, "volume_Å3_per_atom": 17.09, "magnetic_order": "ferromagnetic", "kind_of_order_is_decided_in_this_method": false, "net_moment_μB_per_formula_unit": 8.0, "formation_energy_with_spin_orbit_eV_per_atom": -2.536, "band_gap_with_spin_orbit_eV": 0.69, "dimensions_of_bonding": 3, "is_polar": false, "nearest_neighbours_Å": {"Pu–O": 2.23, "Li–O": 2.38, "Rb–O": 2.81}, "neighbours": {"Rb1": "6 O (2 at 2.81 and 4 at 2.97 Å)", "Rb2": "6 O (2 at 2.83 and 4 at 2.92 Å)", "Li": "6 O (2 at 2.38 and 4 at 2.53 Å) [LiO₆ octahedron, angles 79 to 101°]", "Pu": "6 O (2 at 2.23, 2 at 2.26 and 2 at 2.28 Å) [PuO₆ octahedron, angles 78 to 98°]", "O1": "2 Pu at 2.26 Å, 1 Li at 2.38 Å and 3 Rb (1 at 2.81 and 2 at 2.92 Å)", "O2": "2 Pu at 2.23 and 2.28 Å (101° apart), 1 Li at 2.53 Å and 3 Rb (1 at 2.83, 1 at 2.92 and 1 at 2.97 Å)"}, "shortest_distances_of_other_pairs_Å": {"Rb–Rb": 3.31, "Li–Pu": 3.47, "Pu–Pu": 3.48, "Rb–Li": 3.75, "Rb–Pu": 3.8}, "lowest_mixture_of_other_formulas": [{"formula": "Rb2PuO3", "space_group": "C2/m", "share_of_atoms": 0.5, "formation_energy_eV_per_atom": -2.475, "structure_is_by_analogy": true}, {"formula": "Rb2Li2PuO4", "space_group": "C2/m", "share_of_atoms": 0.375, "formation_energy_eV_per_atom": -2.329, "structure_is_from": "Alexandria"}, {"formula": "PuO2", "space_group": "Fm-3m", "share_of_atoms": 0.125, "formation_energy_eV_per_atom": -3.581, "structure_is_from": "the Materials Project"}], "energy_above_that_mixture_meV_per_atom": 43}, "structure": {"cell": {"a": 5.977, "b": 10.633, "c": 6.737, "beta": 106.69}, "sites": [["Rb", "2a", 0, 0, 0], ["Rb", "4g", 0, 0.3444, 0], ["Li", "2d", 0, 0.5, 0.5], ["Pu", "4h", 0, 0.1657, 0.5], ["O", "4i", 0.2033, 0, 0.6722], ["O", "8j", 0.2433, 0.3171, 0.683]], "relaxed_in": "r²SCAN", "before_relaxation": {"source": "a calculated one from the Alexandria database", "space_group": "C2/m", "cell": {"a": 6.042, "b": 10.527, "c": 6.798, "beta": 106.87}, "sites": [["Rb", "2a", 0, 0, 0], ["Rb", "4g", 0, 0.3426, 0], ["Li", "2d", 0, 0.5, 0.5], ["Pu", "4h", 0, 0.1668, 0.5], ["O", "4i", 0.2004, 0, 0.6732], ["O", "8j", 0.241, 0.3182, 0.6798]]}}, "notes_on_the_results": {"notes": ["Through its 6 O, Li shares edges with 6 Pu. Through its 6 O, Pu shares edges with 3 Li and 3 Pu. That count leaves out Rb.", "The magnetic order is undecided, since the lowest states are too close to rank with confidence.", "The band gap is indirect, from the zone-boundary point k = (0, 1, 0) to the zone-boundary point k = (0, 0, 0.5). Both edges of the gap belong to the majority spin. The least direct gap within one spin lies at the zone-boundary point k = (0, 1, 0). r²SCAN puts the filled 5f levels of plutonium too high and the empty ones too low, so the real gap may be much wider than r²SCAN's, as it was by 1.5 to 2 eV in our tests of three dioxides. Here k is in the reciprocal axes of the conventional cell."]}, "run_times": {"relaxation_and_ground_state": ["The learned potential PET-OMat, first guess at the structure, which DFT may not use (12 atoms): 8 s on 4 vCPUs (Intel Xeon).", "r²SCAN single point, 7 runs (12 atoms, spin-polarised): from 40 s to 91 s (both of those: 80 k-points, light settings) on 4 vCPUs (Intel Xeon), summing to 6.6 min.", "r²SCAN single point, 16 runs (spin-polarised): from 22 s (24 atoms, 40 k-points, light settings) to 2.1 min (24 atoms, 120 k-points) on 16 vCPUs (Intel Xeon), summing to 14 min.", "r²SCAN relaxation, 2 runs (spin-polarised): 1.7 min (12 atoms, 100 k-points, 7 steps) and 2.6 min (24 atoms, 24 k-points, 5 steps) on 16 vCPUs (Intel Xeon).", "r²SCAN single point with band energies, 4 runs (12 atoms, spin-polarised): from 20 s (80 k-points, bands at 16 k-points) to 74 s (240 k-points, bands at 55 k-points) on 16 vCPUs (Intel Xeon), summing to 3.2 min.", "r²SCAN+SOC single point with band energies (12 atoms, 80 k-points, bands at 16 k-points): 2.6 min on 16 vCPUs (Intel Xeon).", "Together these used 6.9 vCPU-hours."]}}